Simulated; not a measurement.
{"series": "on β-Si₃N₄(0001) with 6.0 NH₂ and 6.0 NH per nm²: first SiH₂I₂ binds at N–H and loses I as HI; and in this step the radical R takes a hydrogen from the grafted group's central atom", "what_changes": "the radical R", "about": "These values are gathered from the members' own records, and the series may have further members that aren't given here. A pair of members is compared in the methods that have both. The methods disagree on it if two put it in opposite orders, each by more than any stated margin, and it's otherwise too close to tell if one is within that margin. Signs are counted likewise. A percentage is null where the mean size is within the margin. Agreement between methods doesn't show that they're right.", "quantities": [{"quantity": "the barrier from the lowest earlier minimum on the surface to the saddle, in eV", "methods_and_checks": ["Plane-wave PAW DFT on slabs in VASP 6.6.1, with no zero-point terms. A learned potential proposed the structures, r²SCAN+rVV10 converged them, and any other method is a single point on those. This sort of step hasn't been checked against measurements. Where 17 of our saddles' energies from the gas were set against experiments, mostly for small molecules on silicon and metals, r²SCAN+rVV10 was off by 0.38 eV on average (70% of their mean size), and too low in 16. On the same structures the error was 0.30 eV (55%) in rev-vdW-DF2, 0.28 eV (51%) in RPBE. These checks, and any counts of repeated searches, are from calculations in our DFT code, another code. On our DFT code's structures for 81 cases, VASP's barriers and energies differed from that code's by a mean 0.016 eV in r²SCAN+rVV10 (1.4% of their mean size), by 0.009 eV or less in HSE06-D3(BJ) and RPBE (under 1%), and by 0.031 eV in rev-vdW-DF2 (3%). In the 38 quickest of 64 cases that were repeated whole, r²SCAN+rVV10's values differed by a median 0.013 eV (1%). But three of those searches ended with another path or site, and had values up to fourfold, or 1.5 eV, apart. RPBE has no dispersion term, so can put a state that dispersion binds, as it does a large adsorbed molecule, far too high. The methods' agreement is therefore also counted without it. A value “on a cluster” is a hybrid's on the slab, corrected to the named method on a cluster that is cut from it, and so isn't independent of that hybrid's."], "members": [{"member": "H", "note": "A path with no barrier was found."}, {"member": "N", "note": "Its radical was aimed by rule, with no wider search.", "r²SCAN+rVV10": 0.36, "HSE06-D3(BJ)": 0.43, "rev-vdW-DF2": 0.21, "RPBE": 0.22}, {"member": "NH₂", "note": "Its radical was aimed by rule, with no wider search.", "r²SCAN+rVV10": 0.08, "CCSD(T) on a cluster": 0.23, "HSE06-D3(BJ)": 0.09, "rev-vdW-DF2": -0.03, "RPBE": 0.02, "ωB97M-V on a cluster": 0.2}], "agreement": {"margin": 0.03, "all methods but RPBE and CCSD(T) on a cluster and ωB97M-V on a cluster": {"on_each_member's_sign": {"agree": 1, "disagree": 0, "too_close_to_tell": 1}, "on_each_pair's_order": {"agree": 1, "disagree": 0}}, "all methods": {"on_each_member's_sign": {"agree": 1, "disagree": 0, "too_close_to_tell": 1}, "on_each_pair's_order": {"agree": 1, "disagree": 0}}, "HSE06-D3(BJ) against r²SCAN+rVV10": {"on_each_member's_sign": {"agree": 2, "disagree": 0}, "on_each_pair's_order": {"agree": 1, "disagree": 0}, "mean_difference": 0.04, "mean_absolute_difference_as_percent_of_the_mean_size": 18.2, "mean_absolute_difference_in_changes_between_members_as_percent_of_their_mean_size": 21.4}, "rev-vdW-DF2 against r²SCAN+rVV10": {"on_each_member's_sign": {"agree": 1, "disagree": 0, "too_close_to_tell": 1}, "on_each_pair's_order": {"agree": 1, "disagree": 0}, "mean_difference": -0.13, "mean_absolute_difference_as_percent_of_the_mean_size": 59.1, "mean_absolute_difference_in_changes_between_members_as_percent_of_their_mean_size": 14.3}, "RPBE against r²SCAN+rVV10": {"on_each_member's_sign": {"agree": 1, "disagree": 0, "too_close_to_tell": 1}, "on_each_pair's_order": {"agree": 1, "disagree": 0}, "mean_difference": -0.1, "mean_absolute_difference_as_percent_of_the_mean_size": 45.5, "mean_absolute_difference_in_changes_between_members_as_percent_of_their_mean_size": 28.6}}}, {"quantity": "the largest rise on the whole way from the reactants to the products, any desorption included, in eV", "methods_and_checks": ["Plane-wave PAW DFT on slabs in VASP 6.6.1, with no zero-point terms. A learned potential proposed the structures, r²SCAN+rVV10 converged them, and any other method is a single point on those. This sort of step hasn't been checked against measurements. Where 17 of our saddles' energies from the gas were set against experiments, mostly for small molecules on silicon and metals, r²SCAN+rVV10 was off by 0.38 eV on average (70% of their mean size), and too low in 16. On the same structures the error was 0.30 eV (55%) in rev-vdW-DF2, 0.28 eV (51%) in RPBE. These checks, and any counts of repeated searches, are from calculations in our DFT code, another code. On our DFT code's structures for 81 cases, VASP's barriers and energies differed from that code's by a mean 0.016 eV in r²SCAN+rVV10 (1.4% of their mean size), by 0.009 eV or less in HSE06-D3(BJ) and RPBE (under 1%), and by 0.031 eV in rev-vdW-DF2 (3%). In the 38 quickest of 64 cases that were repeated whole, r²SCAN+rVV10's values differed by a median 0.013 eV (1%). But three of those searches ended with another path or site, and had values up to fourfold, or 1.5 eV, apart. RPBE has no dispersion term, so can put a state that dispersion binds, as it does a large adsorbed molecule, far too high. The methods' agreement is therefore also counted without it. A value “on a cluster” is a hybrid's on the slab, corrected to the named method on a cluster that is cut from it, and so isn't independent of that hybrid's."], "members": [{"member": "H", "note": "No saddle was found. Its radical was aimed by rule, with no wider search.", "r²SCAN+rVV10": 0.05, "CCSD(T) on a cluster": 0.07, "HSE06-D3(BJ)": 0.08, "rev-vdW-DF2": 0.07, "RPBE": 0.11, "ωB97M-V on a cluster": 0.07}, {"member": "N", "note": "Its radical was aimed by rule, with no wider search.", "r²SCAN+rVV10": 0.36, "HSE06-D3(BJ)": 0.43, "rev-vdW-DF2": 0.22, "RPBE": 0.26}, {"member": "NH₂", "note": "Its radical was aimed by rule, with no wider search.", "r²SCAN+rVV10": 0.32, "CCSD(T) on a cluster": 0.29, "HSE06-D3(BJ)": 0.32, "rev-vdW-DF2": 0.29, "RPBE": 0.02, "ωB97M-V on a cluster": 0.31}], "agreement": {"margin": 0.03, "all methods but CCSD(T) on a cluster and RPBE and ωB97M-V on a cluster": {"on_each_member's_sign": {"agree": 3, "disagree": 0}, "on_each_pair's_order": {"agree": 2, "disagree": 1}}, "all methods": {"on_each_member's_sign": {"agree": 2, "disagree": 0, "too_close_to_tell": 1}, "on_each_pair's_order": {"agree": 1, "disagree": 2}}, "HSE06-D3(BJ) against r²SCAN+rVV10": {"on_each_member's_sign": {"agree": 3, "disagree": 0}, "on_each_pair's_order": {"agree": 3, "disagree": 0}, "mean_difference": 0.0333, "mean_absolute_difference_as_percent_of_the_mean_size": 13.7, "mean_absolute_difference_in_changes_between_members_as_percent_of_their_mean_size": 22.6}, "rev-vdW-DF2 against r²SCAN+rVV10": {"on_each_member's_sign": {"agree": 3, "disagree": 0}, "on_each_pair's_order": {"agree": 2, "disagree": 1}, "mean_difference": -0.05, "mean_absolute_difference_as_percent_of_the_mean_size": 26.0, "mean_absolute_difference_in_changes_between_members_as_percent_of_their_mean_size": 51.6}, "RPBE against r²SCAN+rVV10": {"on_each_member's_sign": {"agree": 2, "disagree": 0, "too_close_to_tell": 1}, "on_each_pair's_order": {"agree": 2, "disagree": 1}, "mean_difference": -0.113, "mean_absolute_difference_as_percent_of_the_mean_size": 63.0, "mean_absolute_difference_in_changes_between_members_as_percent_of_their_mean_size": 116.1}, "CCSD(T) on a cluster against r²SCAN+rVV10": {"on_each_member's_sign": {"agree": 2, "disagree": 0}, "on_each_pair's_order": {"agree": 1, "disagree": 0}, "mean_difference": -0.005, "mean_absolute_difference_as_percent_of_the_mean_size": 13.5, "mean_absolute_difference_in_changes_between_members_as_percent_of_their_mean_size": 18.5}, "ωB97M-V on a cluster against r²SCAN+rVV10": {"on_each_member's_sign": {"agree": 2, "disagree": 0}, "on_each_pair's_order": {"agree": 1, "disagree": 0}, "mean_difference": 0.005, "mean_absolute_difference_as_percent_of_the_mean_size": 8.1, "mean_absolute_difference_in_changes_between_members_as_percent_of_their_mean_size": 11.1}}}, {"quantity": "the saddle's energy from the gas, in eV", "methods_and_checks": ["Plane-wave PAW DFT on slabs in VASP 6.6.1, with no zero-point terms. A learned potential proposed the structures, r²SCAN+rVV10 converged them, and any other method is a single point on those. This sort of step hasn't been checked against measurements. Where 17 of our saddles' energies from the gas were set against experiments, mostly for small molecules on silicon and metals, r²SCAN+rVV10 was off by 0.38 eV on average (70% of their mean size), and too low in 16. On the same structures the error was 0.30 eV (55%) in rev-vdW-DF2, 0.28 eV (51%) in RPBE. These checks, and any counts of repeated searches, are from calculations in our DFT code, another code. On our DFT code's structures for 81 cases, VASP's barriers and energies differed from that code's by a mean 0.016 eV in r²SCAN+rVV10 (1.4% of their mean size), by 0.009 eV or less in HSE06-D3(BJ) and RPBE (under 1%), and by 0.031 eV in rev-vdW-DF2 (3%). In the 38 quickest of 64 cases that were repeated whole, r²SCAN+rVV10's values differed by a median 0.013 eV (1%). But three of those searches ended with another path or site, and had values up to fourfold, or 1.5 eV, apart. RPBE has no dispersion term, so can put a state that dispersion binds, as it does a large adsorbed molecule, far too high. The methods' agreement is therefore also counted without it. A value “on a cluster” is a hybrid's on the slab, corrected to the named method on a cluster that is cut from it, and so isn't independent of that hybrid's."], "members": [{"member": "H", "note": "A path with no barrier was found."}, {"member": "N", "note": "Its radical was aimed by rule, with no wider search.", "r²SCAN+rVV10": 0.25, "HSE06-D3(BJ)": 0.35, "rev-vdW-DF2": 0.08, "RPBE": 0.26}, {"member": "NH₂", "note": "Its radical was aimed by rule, with no wider search.", "r²SCAN+rVV10": -0.17, "CCSD(T) on a cluster": 0.02, "HSE06-D3(BJ)": -0.15, "rev-vdW-DF2": -0.28, "RPBE": -0.01, "ωB97M-V on a cluster": -0.02}], "agreement": {"margin": 0.03, "all methods but RPBE and CCSD(T) on a cluster and ωB97M-V on a cluster": {"on_each_member's_sign": {"agree": 2, "disagree": 0}, "on_each_pair's_order": {"agree": 1, "disagree": 0}}, "all methods": {"on_each_member's_sign": {"agree": 1, "disagree": 0, "too_close_to_tell": 1}, "on_each_pair's_order": {"agree": 1, "disagree": 0}}, "HSE06-D3(BJ) against r²SCAN+rVV10": {"on_each_member's_sign": {"agree": 2, "disagree": 0}, "on_each_pair's_order": {"agree": 1, "disagree": 0}, "mean_difference": 0.06, "mean_absolute_difference_as_percent_of_the_mean_size": 28.6, "mean_absolute_difference_in_changes_between_members_as_percent_of_their_mean_size": 19.0}, "rev-vdW-DF2 against r²SCAN+rVV10": {"on_each_member's_sign": {"agree": 2, "disagree": 0}, "on_each_pair's_order": {"agree": 1, "disagree": 0}, "mean_difference": -0.14, "mean_absolute_difference_as_percent_of_the_mean_size": 66.7, "mean_absolute_difference_in_changes_between_members_as_percent_of_their_mean_size": 14.3}, "RPBE against r²SCAN+rVV10": {"on_each_member's_sign": {"agree": 1, "disagree": 0, "too_close_to_tell": 1}, "on_each_pair's_order": {"agree": 1, "disagree": 0}, "mean_difference": 0.085, "mean_absolute_difference_as_percent_of_the_mean_size": 40.5, "mean_absolute_difference_in_changes_between_members_as_percent_of_their_mean_size": 35.7}}}, {"quantity": "the adsorption energy, in eV", "methods_and_checks": ["Plane-wave PAW DFT on slabs in VASP 6.6.1, with no zero-point terms. A learned potential proposed the structures, r²SCAN+rVV10 converged them, and any other method is a single point on those. This sort of step hasn't been checked against measurements. Where 17 of our saddles' energies from the gas were set against experiments, mostly for small molecules on silicon and metals, r²SCAN+rVV10 was off by 0.38 eV on average (70% of their mean size), and too low in 16. On the same structures the error was 0.30 eV (55%) in rev-vdW-DF2, 0.28 eV (51%) in RPBE. These checks, and any counts of repeated searches, are from calculations in our DFT code, another code. On our DFT code's structures for 81 cases, VASP's barriers and energies differed from that code's by a mean 0.016 eV in r²SCAN+rVV10 (1.4% of their mean size), by 0.009 eV or less in HSE06-D3(BJ) and RPBE (under 1%), and by 0.031 eV in rev-vdW-DF2 (3%). In the 38 quickest of 64 cases that were repeated whole, r²SCAN+rVV10's values differed by a median 0.013 eV (1%). But three of those searches ended with another path or site, and had values up to fourfold, or 1.5 eV, apart. RPBE has no dispersion term, so can put a state that dispersion binds, as it does a large adsorbed molecule, far too high. The methods' agreement is therefore also counted without it. A value “on a cluster” is a hybrid's on the slab, corrected to the named method on a cluster that is cut from it, and so isn't independent of that hybrid's."], "members": [{"member": "H", "note": "Its radical was aimed by rule, with no wider search.", "r²SCAN+rVV10": -0.1, "CCSD(T) on a cluster": 0.01, "HSE06-D3(BJ)": -0.01, "rev-vdW-DF2": -0.11, "RPBE": 0.11, "ωB97M-V on a cluster": 0.05}, {"member": "N", "note": "Its radical was aimed by rule, with no wider search.", "r²SCAN+rVV10": -0.11, "HSE06-D3(BJ)": -0.08, "rev-vdW-DF2": -0.13, "RPBE": 0.03}, {"member": "NH₂", "note": "Its radical was aimed by rule, with no wider search.", "r²SCAN+rVV10": -0.24, "CCSD(T) on a cluster": -0.21, "HSE06-D3(BJ)": -0.24, "rev-vdW-DF2": -0.25, "RPBE": -0.03, "ωB97M-V on a cluster": -0.22}], "agreement": {"margin": 0.03, "all methods but CCSD(T) on a cluster and RPBE and ωB97M-V on a cluster": {"on_each_member's_sign": {"agree": 2, "disagree": 0, "too_close_to_tell": 1}, "on_each_pair's_order": {"agree": 2, "disagree": 0, "too_close_to_tell": 1}}, "all methods": {"on_each_member's_sign": {"agree": 0, "disagree": 1, "too_close_to_tell": 2}, "on_each_pair's_order": {"agree": 2, "disagree": 0, "too_close_to_tell": 1}}, "HSE06-D3(BJ) against r²SCAN+rVV10": {"on_each_member's_sign": {"agree": 2, "disagree": 0, "too_close_to_tell": 1}, "on_each_pair's_order": {"agree": 2, "disagree": 0, "too_close_to_tell": 1}, "mean_difference": 0.04, "mean_absolute_difference_as_percent_of_the_mean_size": 26.7, "mean_absolute_difference_in_changes_between_members_as_percent_of_their_mean_size": 64.3}, "rev-vdW-DF2 against r²SCAN+rVV10": {"on_each_member's_sign": {"agree": 3, "disagree": 0}, "on_each_pair's_order": {"agree": 2, "disagree": 0, "too_close_to_tell": 1}, "mean_difference": -0.0133, "mean_absolute_difference_as_percent_of_the_mean_size": 8.9, "mean_absolute_difference_in_changes_between_members_as_percent_of_their_mean_size": 7.1}, "RPBE against r²SCAN+rVV10": {"on_each_member's_sign": {"agree": 0, "disagree": 1, "too_close_to_tell": 2}, "on_each_pair's_order": {"agree": 2, "disagree": 0, "too_close_to_tell": 1}, "mean_difference": 0.187, "mean_absolute_difference_as_percent_of_the_mean_size": 124.4, "mean_absolute_difference_in_changes_between_members_as_percent_of_their_mean_size": 50.0}, "CCSD(T) on a cluster against r²SCAN+rVV10": {"on_each_member's_sign": {"agree": 1, "disagree": 0, "too_close_to_tell": 1}, "on_each_pair's_order": {"agree": 1, "disagree": 0}, "mean_difference": 0.07, "mean_absolute_difference_as_percent_of_the_mean_size": 41.2, "mean_absolute_difference_in_changes_between_members_as_percent_of_their_mean_size": 57.1}, "ωB97M-V on a cluster against r²SCAN+rVV10": {"on_each_member's_sign": {"agree": 1, "disagree": 1}, "on_each_pair's_order": {"agree": 1, "disagree": 0}, "mean_difference": 0.085, "mean_absolute_difference_as_percent_of_the_mean_size": 50.0, "mean_absolute_difference_in_changes_between_members_as_percent_of_their_mean_size": 92.9}}}, {"quantity": "the reaction energy, in eV", "methods_and_checks": ["Plane-wave PAW DFT on slabs in VASP 6.6.1, with no zero-point terms. A learned potential proposed the structures, r²SCAN+rVV10 converged them, and any other method is a single point on those. This sort of step hasn't been checked against measurements. Where 17 of our saddles' energies from the gas were set against experiments, mostly for small molecules on silicon and metals, r²SCAN+rVV10 was off by 0.38 eV on average (70% of their mean size), and too low in 16. On the same structures the error was 0.30 eV (55%) in rev-vdW-DF2, 0.28 eV (51%) in RPBE. These checks, and any counts of repeated searches, are from calculations in our DFT code, another code. On our DFT code's structures for 81 cases, VASP's barriers and energies differed from that code's by a mean 0.016 eV in r²SCAN+rVV10 (1.4% of their mean size), by 0.009 eV or less in HSE06-D3(BJ) and RPBE (under 1%), and by 0.031 eV in rev-vdW-DF2 (3%). In the 38 quickest of 64 cases that were repeated whole, r²SCAN+rVV10's values differed by a median 0.013 eV (1%). But three of those searches ended with another path or site, and had values up to fourfold, or 1.5 eV, apart. RPBE has no dispersion term, so can put a state that dispersion binds, as it does a large adsorbed molecule, far too high. The methods' agreement is therefore also counted without it. A value “on a cluster” is a hybrid's on the slab, corrected to the named method on a cluster that is cut from it, and so isn't independent of that hybrid's."], "members": [{"member": "H", "note": "Its radical was aimed by rule, with no wider search.", "r²SCAN+rVV10": -0.78, "CCSD(T) on a cluster": -0.65, "HSE06-D3(BJ)": -0.67, "rev-vdW-DF2": -0.92, "RPBE": -0.93, "ωB97M-V on a cluster": -0.61}, {"member": "N", "note": "Its radical was aimed by rule, with no wider search.", "r²SCAN+rVV10": 0.22, "HSE06-D3(BJ)": 0.15, "rev-vdW-DF2": 0.09, "RPBE": -0.08}, {"member": "NH₂", "note": "Its radical was aimed by rule, with no wider search.", "r²SCAN+rVV10": -0.92, "CCSD(T) on a cluster": -0.87, "HSE06-D3(BJ)": -1.01, "rev-vdW-DF2": -1.09, "RPBE": -1.08, "ωB97M-V on a cluster": -0.9}], "agreement": {"margin": 0.03, "all methods but CCSD(T) on a cluster and RPBE and ωB97M-V on a cluster": {"on_each_member's_sign": {"agree": 3, "disagree": 0}, "on_each_pair's_order": {"agree": 3, "disagree": 0}}, "all methods": {"on_each_member's_sign": {"agree": 2, "disagree": 1}, "on_each_pair's_order": {"agree": 3, "disagree": 0}}, "HSE06-D3(BJ) against r²SCAN+rVV10": {"on_each_member's_sign": {"agree": 3, "disagree": 0}, "on_each_pair's_order": {"agree": 3, "disagree": 0}, "mean_difference": -0.0167, "mean_absolute_difference_as_percent_of_the_mean_size": 14.1, "mean_absolute_difference_in_changes_between_members_as_percent_of_their_mean_size": 17.5}, "rev-vdW-DF2 against r²SCAN+rVV10": {"on_each_member's_sign": {"agree": 3, "disagree": 0}, "on_each_pair's_order": {"agree": 3, "disagree": 0}, "mean_difference": -0.147, "mean_absolute_difference_as_percent_of_the_mean_size": 22.9, "mean_absolute_difference_in_changes_between_members_as_percent_of_their_mean_size": 3.5}, "RPBE against r²SCAN+rVV10": {"on_each_member's_sign": {"agree": 2, "disagree": 1}, "on_each_pair's_order": {"agree": 3, "disagree": 0}, "mean_difference": -0.203, "mean_absolute_difference_as_percent_of_the_mean_size": 31.8, "mean_absolute_difference_in_changes_between_members_as_percent_of_their_mean_size": 13.2}, "CCSD(T) on a cluster against r²SCAN+rVV10": {"on_each_member's_sign": {"agree": 2, "disagree": 0}, "on_each_pair's_order": {"agree": 1, "disagree": 0}, "mean_difference": 0.09, "mean_absolute_difference_as_percent_of_the_mean_size": 10.6, "mean_absolute_difference_in_changes_between_members_as_percent_of_their_mean_size": 57.1}, "ωB97M-V on a cluster against r²SCAN+rVV10": {"on_each_member's_sign": {"agree": 2, "disagree": 0}, "on_each_pair's_order": {"agree": 1, "disagree": 0}, "mean_difference": 0.095, "mean_absolute_difference_as_percent_of_the_mean_size": 11.2, "mean_absolute_difference_in_changes_between_members_as_percent_of_their_mean_size": 107.1}}}]}